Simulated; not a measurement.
{"formula": "CaCuSi4O10", "space_group": "P4/ncc", "property": "surface energy and band edges", "of": {"face": "(1 0 1)", "termination": "Cu (out of CuO), with O (out of SiO4) at 0.66 Å, SiO3 (out of SiO4) at 1.63 Å, 2 O at 1.93 Å, 2 Si at 2.07 Å, O (out of CuO) at 2.20 Å and SiO3 at 2.54 Å beneath it as cut"}, "method": {"name": "r²SCAN on a slab", "program": "dft"}, "notes": ["The cut isn't flat, but goes round some atoms.", "The cut breaks 4.9 Ca–O (2.37 to 2.64 Å), 3.3 Cu–O (1.93 Å) and 3.3 Si–O (1.63 to 1.64 Å) bonds per nm², for the two new faces together.", "The slab is bare and stoichiometric. A learned potential (PET-OMat) chose its cut and starting positions, from which r²SCAN relaxed it, with its middle held.", "The remaining notes are on the crystal's structure and ground state.", "r²SCAN can choose the wrong magnetic order, or give one to a crystal that really has none."], "caution": "The crystal's structure or ground state is in some doubt; see the notes after the results.", "structure": {"origin_choice": 2, "cell": {"a": 7.306, "c": 15.155}, "sites": [["Ca", "4b", 0.75, 0.25, 0], ["Cu", "4c", 0.25, 0.25, 0.082], ["Si", "16g", 0.0022, 0.0731, 0.3531], ["O", "8f", 0.5391, 0.4609, 0.25], ["O", "16g", 0.003, 0.7072, 0.6258], ["O", "16g", 0.0068, 0.1486, 0.0816]], "relaxed_in": "r²SCAN", "starting_structure": "a measured one from the Crystallography Open Database", "slab": {"atoms": 192, "thickness_A": 19.7, "surface_cell": {"a": 7.31, "b": 16.82, "gamma": 90.0}}}, "values": {"surface_energy_J_per_m2": null, "ionisation_energy_eV": null, "electron_affinity_eV": null}, "ground_state": {"method": "r²SCAN", "program": "dft", "energy_above_hull_meV_per_atom": 12, "magnetic_order": "ferromagnetic", "kind_of_order_is_decided_in_this_method": false}, "notes_on_the_results": {"notes": ["The slab, or the cell that it's set against, may not have kept the crystal's state of spins and orbitals, since the slab has under a quarter of that cell's gap. More than 3.5 Å below the face, neighbouring atoms move 1.3 Å against each other as the slab relaxes, so it may no longer be a piece of this crystal. So its figures are unreliable, and none is given as a value.", "The remaining notes are on the crystal's structure and ground state.", "The magnetic order is undecided, since the lowest states are too close to rank with confidence.", "Without a U, the gap in r²SCAN of a compound with moments on an open d shell can be several times too narrow."], "on_the_method": {"known_error": "None applies, since it gives no value."}}, "run_times": {"this_property": ["The learned potential PET-OMat, first guess at the structure, which DFT may not use (64 atoms): 12 s on 4 vCPUs (AMD EPYC).", "The learned potential PET-OMat, screening and relaxations of candidate slabs, 6 runs: from 10 s (at most 96 atoms) to 35 min (at most 200 atoms, 9 faces) on 16 vCPUs, summing to 57 min.", "r²SCAN relaxation in a fixed cell, 9 runs (spin-polarised, cell with vacuum): from 41 s (64 atoms, 9 k-points, 5 steps) to 39 min (192 atoms, 15 k-points, 20 steps) on 16 vCPUs, summing to 90 min.", "r²SCAN single point, 14 runs (spin-polarised): from 16 s (64 atoms, 18 k-points) to 25 min (192 atoms, 32 k-points, cell with vacuum) on 16 vCPUs, summing to 66 min.", "r²SCAN single point with band energies, 5 runs (spin-polarised): from 11 s (64 atoms, 8 k-points, bands at 1 k-point) to 22 min (192 atoms, 32 k-points, bands at 17 k-points, cell with vacuum) on 16 vCPUs, summing to 46 min.", "HSE06 single point with band energies (64 atoms, 8 k-points, bands at 1 k-point, spin-polarised): 50 s on 32 vCPUs (Intel Xeon).", "HSE06 single point, 2 runs (spin-polarised, cell with vacuum): 2.3 min (64 atoms, 4 k-points) and 11 min (128 atoms, 3 k-points) on 16 vCPUs (AMD EPYC).", "Together these used 73 vCPU-hours.", "These runs were for 4 cuts of its faces together."]}}